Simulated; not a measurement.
{"material": "amorphous SiO₂/largely crystalline HfO₂ with an oxide layer of 50% Eu and 50% Rb", "family": "dipole layers between amorphous silica and largely crystalline hafnia", "design": {"dopant": "Eu", "codopant": "Rb", "share": 50}, "added_cations_1e14_per_cm2": {"Eu": 3.63, "Rb": 3.63}, "method": "Learned potentials made this structure. NEP89 quenched the two films, and PET-MAD relaxed them, and then, with every mass set to 25 u, melted the middle of the stack at 5000 K, held it at 3200 K for 4.5 ps, cooled it to 1400 K in 9 ps and then to 100 K, and relaxed it. r²SCAN in VASP at 420 eV (PAW, Γ point, dipole correction) then relaxed it for up to 12 steps, towards 0.12 eV/Å. Atoms tagged 0 stayed where the potentials put them, and those tagged 2 moved as one body. A threshold shift is the vacuum step of a blank, which is the same stack with a layer of HfO₂, less this stack's. The learned potential is poor for open 4f shells, so it melted Y in place of Eu, and only the DFT relaxation tells the two apart. There Eu is trivalent, with its 4f electrons held in the core, so their levels are left out of the gap. Our DFT code has no PAW file of Eu, Gd or Yb with 4f in the core, so VASP calculated these cells. The undoped ones are our DFT code's.", "check_against_measurements": "This method missed its check: for six elements, differences between mean shifts were 0.32 V off, where 0.25 was allowed and predicting no change gives 0.44. That supports a large change's direction, and not its size. The other quantities are unchecked. No measured shift was compared for Eu. No measured shift was compared for Rb.", "limits": "There is no silicon channel, gate metal or fixed charge, and the layer was put at the interface by hand. The potentials have no explicit long-range electrostatics. PET-MAD's energies favour large dipoles more than r²SCAN's do, so it probably exaggerates differences between layers. The slab's free faces can set its gap. The melt's height is fixed by an assumed volume for each oxide, which the added thickness mostly repeats.", "note": "This is one small glass. Its step scatters from glass to glass by 0.6 to 1.2 V, depending on the layer, so only the mean of many is a prediction. A state's shares are of its weight inside VASP's PAW spheres, and another division would give other shares.", "zero_of_the_shifts": "The blank only adds HfO₂ to HfO₂, which should shift nothing, yet its vacuum step lies 0.26 ± 0.05 V from that of the stack with no layer, for an unknown cause. So the zero of these shifts is unsure by about that much, and those from the blank were mostly more negative than the measured ones.", "threshold_shift_of_all_cells_V": {"mean": -1.35, "standard_error": 0.097, "cells": 124, "mean_from_the_stack_with_no_layer": -1.085}, "r2SCAN": {"vacuum_step_hafnia_less_silica_eV": 0.393, "slab_gap_eV": 3.703, "highest_filled_state_shares": {"O": 0.9, "Si": 0.0, "Hf": 0.07, "Eu": 0.03, "Rb": 0.0}, "lowest_empty_state_shares": {"O": 0.5, "Si": 0.36, "Hf": 0.01, "Eu": 0.11, "Rb": 0.02}, "threshold_shift_V": -1.893, "largest_force_left_eV_per_angstrom": 0.107, "dopants": {"Eu": {"effective_coordination_number": 5.15, "oxygen_bond_angstrom": 2.304, "share_of_its_oxygens_on_Si": 0.39, "share_of_its_oxygens_on_Hf": 0.61}, "Rb": {"effective_coordination_number": 5.83, "oxygen_bond_angstrom": 2.952, "share_of_its_oxygens_on_Si": 0.6, "share_of_its_oxygens_on_Hf": 0.48}}, "Si_O_Si_bridges": 41, "oxygens_on_one_Si": 14, "O_O_bonds": 0}, "structure_from_the_learned_potentials": {"cell_angstrom": [10.5, 10.5, 29.0], "elements": "O Si O O O O Si O O O Si O O O Si O O Si O Si O Si O O O Si O Si Si O Si Si O O O O Si O O O O O Si O O O O O Si Si Si Si O O O O O O O O Si O O Si Si Si O O Si O Si O O Hf O Hf Hf Hf Hf O Hf O Hf Hf O O Hf O Hf O Hf O Hf O O Hf O O O Hf O Hf O O O O O O O O O O Hf O O O O O O O O O O O Hf Hf Hf O Hf O O Hf O O O O Hf O Hf O Hf O O O Eu O Eu O O O Rb Rb Eu O Eu O Rb O O Rb", "tags": "0101000010011010010001010111010000100011110111101101010110111110100100111122112212211212121122221111122122211221212221111222122111121211122221211111111111111111", "positions_angstrom": [[2.121, 7.28, 5.066], [6.001, 8.518, 9.797], [10.264, 1.556, 7.802], [5.638, 3.776, 13.219], [2.691, 8.242, 7.556], [8.355, 8.876, 6.621], [4.831, 10.38, 5.95], [0.05, 10.174, 5.841], [5.718, 5.262, 11.052], [6.27, 8.581, 8.189], [0.687, 0.964, 6.578], [0.304, 10.258, 13.73], [1.375, 2.348, 9.778], [10.127, 7.461, 5.438], [0.913, 7.649, 11.214], [0.096, 8.623, 7.853], [5.405, 4.219, 6.216], [4.72, 5.865, 9.91], [1.073, 3.748, 7.406], [0.381, 2.865, 8.561], [3.674, 9.359, 5.372], [1.232, 2.276, 11.441], [3.021, 3.514, 5.543], [7.365, 7.999, 10.527], [0.8, 4.905, 5.083], [5.313, 5.214, 12.646], [7.108, 7.513, 15.567], [8.184, 0.761, 19.237], [0.868, 6.426, 5.65], [10.207, 2.099, 11.933], [1.425, 3.586, 5.831], [3.498, 0.993, 8.173], [4.831, 1.484, 5.476], [4.603, 10.494, 7.543], [5.576, 9.842, 10.576], [6.742, 6.724, 6.459], [9.913, 8.779, 6.391], [4.023, 2.496, 7.775], [3.728, 0.924, 9.758], [1.905, 3.693, 11.952], [2.065, 1.055, 12.148], [6.028, 6.356, 13.509], [6.857, 8.356, 6.703], [3.231, 5.304, 10.237], [1.402, 6.312, 11.994], [9.561, 3.409, 9.318], [4.779, 7.476, 10.04], [1.055, 6.288, 7.269], [2.514, 5.162, 11.721], [7.481, 6.76, 14.215], [1.317, 7.613, 8.159], [8.449, 8.507, 11.683], [0.813, 2.128, 5.428], [9.805, 7.747, 11.166], [2.126, 0.716, 7.32], [0.366, 4.538, 15.982], [2.7, 9.577, 14.02], [6.137, 9.443, 5.707], [6.446, 1.687, 9.803], [1.387, 7.324, 9.699], [5.981, 2.208, 13.073], [1.571, 9.014, 11.702], [3.708, 5.452, 12.79], [5.452, 5.758, 6.83], [5.212, 0.935, 10.478], [3.242, 7.932, 6.038], [4.287, 6.706, 6.223], [4.993, 1.465, 12.002], [4.372, 2.923, 6.232], [5.309, 5.519, 8.436], [1.688, 10.14, 12.907], [8.083, 7.795, 13.092], [4.306, 2.275, 19.976], [9.671, 8.27, 19.828], [2.576, 3.45, 21.912], [4.327, 4.865, 22.398], [8.314, 8.804, 16.674], [9.357, 3.415, 19.806], [4.326, 10.112, 22.412], [6.081, 5.977, 22.118], [5.99, 8.5, 19.838], [9.575, 3.447, 21.916], [0.826, 4.862, 22.398], [2.422, 8.196, 19.506], [4.296, 7.53, 19.648], [2.576, 0.725, 22.116], [0.854, 0.389, 18.435], [4.325, 8.738, 23.883], [4.148, 0.82, 18.563], [7.822, 3.489, 23.871], [6.448, 1.156, 16.327], [9.0, 4.376, 18.015], [9.577, 2.196, 23.5], [2.576, 8.699, 21.928], [4.323, 3.493, 23.869], [0.827, 10.11, 22.412], [9.717, 1.483, 19.179], [9.844, 8.277, 15.644], [2.23, 1.911, 18.613], [2.72, 3.615, 19.706], [4.916, 0.036, 16.843], [7.828, 4.862, 22.402], [0.826, 6.297, 23.929], [7.946, 10.005, 20.25], [4.327, 1.054, 23.928], [6.074, 3.452, 21.914], [6.074, 8.7, 21.928], [0.692, 4.234, 20.061], [7.806, 4.663, 20.286], [0.827, 1.052, 23.93], [0.829, 3.491, 23.869], [2.655, 9.889, 18.448], [2.577, 7.444, 23.507], [4.358, 4.718, 20.323], [7.832, 6.296, 23.932], [9.576, 0.719, 22.12], [6.078, 0.725, 22.118], [0.784, 7.057, 19.892], [0.876, 0.452, 16.509], [7.608, 0.295, 17.825], [0.805, 9.698, 20.257], [9.578, 5.975, 22.114], [9.575, 8.696, 21.927], [4.326, 6.298, 23.927], [5.89, 3.497, 19.59], [7.825, 10.11, 22.414], [6.077, 2.2, 23.499], [9.305, 7.002, 18.065], [7.666, 6.092, 18.718], [7.539, 2.145, 19.831], [2.636, 4.687, 18.103], [2.577, 2.201, 23.498], [6.768, 7.934, 18.075], [2.575, 5.977, 22.113], [6.185, 4.916, 18.18], [9.752, 9.485, 18.22], [9.015, 4.171, 15.941], [7.827, 1.051, 23.933], [9.578, 7.443, 23.507], [0.827, 8.738, 23.883], [6.078, 7.446, 23.509], [4.837, 10.148, 20.048], [7.822, 8.737, 23.885], [8.285, 5.408, 14.562], [0.794, 5.762, 17.858], [7.516, 2.046, 12.583], [8.964, 0.82, 13.881], [8.52, 10.109, 11.757], [1.96, 7.593, 17.536], [5.618, 2.299, 17.834], [4.531, 6.521, 16.792], [8.619, 5.903, 9.058], [1.285, 9.049, 15.715], [7.799, 7.346, 20.303], [8.469, 1.789, 10.593], [5.671, 1.601, 14.519], [2.475, 2.686, 15.58], [7.678, 10.226, 15.33], [8.423, 2.364, 15.52], [5.319, 9.294, 13.737]]}, "structure_after_r2SCAN": {"cell_angstrom": [10.5, 10.5, 29.0], "elements": "O Si O O O O Si O O O Si O O O Si O O Si O Si O Si O O O Si O Si Si O Si Si O O O O Si O O O O O Si O O O O O Si Si Si Si O O O O O O O O Si O O Si Si Si O O Si O Si O O Hf O Hf Hf Hf Hf O Hf O Hf Hf O O Hf O Hf O Hf O Hf O O Hf O O O Hf O Hf O O O O O O O O O O Hf O O O O O O O O O O O Hf Hf Hf O Hf O O Hf O O O O Hf O Hf O Hf O O O Eu O Eu O O O Rb Rb Eu O Eu O Rb O O Rb", "tags": "0101000010011010010001010111010000100011110111101101010110111110100100111122112212211212121122221111122122211221212221111222122111121211122221211111111111111111", "positions_angstrom": [[2.121, 7.28, 5.066], [6.045, 8.558, 9.803], [10.264, 1.556, 7.802], [5.804, 3.852, 13.203], [2.691, 8.242, 7.556], [8.355, 8.876, 6.621], [4.831, 10.38, 5.95], [0.05, 10.174, 5.841], [5.807, 5.328, 11.049], [6.27, 8.581, 8.189], [0.687, 0.964, 6.578], [0.454, 10.215, 13.545], [1.406, 2.364, 9.739], [10.127, 7.461, 5.438], [1.003, 7.635, 11.198], [0.096, 8.623, 7.853], [5.405, 4.219, 6.216], [4.779, 5.898, 9.92], [1.073, 3.748, 7.406], [0.381, 2.865, 8.561], [3.674, 9.359, 5.372], [1.316, 2.302, 11.403], [3.021, 3.514, 5.543], [7.451, 8.06, 10.457], [0.8, 4.905, 5.083], [5.419, 5.282, 12.651], [7.459, 7.452, 15.537], [8.362, 1.11, 19.02], [0.868, 6.426, 5.65], [10.298, 2.173, 11.92], [1.425, 3.586, 5.831], [3.498, 0.993, 8.173], [4.831, 1.484, 5.476], [4.603, 10.494, 7.543], [5.626, 9.89, 10.573], [6.742, 6.724, 6.459], [9.913, 8.779, 6.391], [4.023, 2.496, 7.775], [3.74, 0.914, 9.748], [2.014, 3.694, 11.932], [2.165, 1.06, 12.006], [6.116, 6.444, 13.508], [6.857, 8.356, 6.703], [3.304, 5.322, 10.25], [1.474, 6.302, 11.993], [9.579, 3.447, 9.292], [4.833, 7.508, 10.057], [1.055, 6.288, 7.269], [2.602, 5.17, 11.735], [7.646, 6.813, 14.087], [1.317, 7.613, 8.159], [8.553, 8.579, 11.594], [0.813, 2.128, 5.428], [9.897, 7.758, 11.164], [2.126, 0.716, 7.32], [0.472, 4.621, 15.728], [2.908, 9.672, 13.872], [6.137, 9.443, 5.707], [6.458, 1.694, 9.68], [1.402, 7.254, 9.674], [6.066, 2.27, 13.006], [1.748, 8.987, 11.578], [3.802, 5.462, 12.798], [5.452, 5.758, 6.83], [5.242, 0.983, 10.428], [3.242, 7.932, 6.038], [4.287, 6.706, 6.223], [5.043, 1.61, 11.911], [4.372, 2.923, 6.232], [5.309, 5.519, 8.436], [1.849, 10.138, 12.763], [8.109, 7.956, 13.012], [4.461, 2.576, 19.719], [9.857, 8.575, 19.604], [2.738, 3.8, 21.628], [4.488, 5.215, 22.114], [8.558, 8.972, 16.503], [9.51, 3.758, 19.557], [4.488, 10.462, 22.127], [6.242, 6.327, 21.834], [6.133, 8.836, 19.582], [9.737, 3.797, 21.632], [0.988, 5.212, 22.114], [2.601, 8.566, 19.258], [4.468, 7.853, 19.377], [2.738, 1.075, 21.831], [0.968, 0.752, 18.155], [4.487, 9.088, 23.599], [4.253, 1.106, 18.338], [7.984, 3.839, 23.587], [6.614, 1.335, 16.195], [9.162, 4.696, 17.769], [9.739, 2.546, 23.216], [2.737, 9.049, 21.644], [4.485, 3.843, 23.585], [0.989, 10.46, 22.127], [9.888, 1.823, 18.969], [10.097, 8.423, 15.509], [2.378, 2.198, 18.392], [2.888, 3.908, 19.45], [5.148, 0.162, 16.788], [7.99, 5.212, 22.117], [0.988, 6.647, 23.645], [8.107, 10.341, 20.0], [4.489, 1.404, 23.644], [6.235, 3.802, 21.63], [6.236, 9.05, 21.644], [0.857, 4.566, 19.746], [7.968, 5.0, 20.022], [0.989, 1.402, 23.646], [0.991, 3.841, 23.585], [2.716, 10.192, 18.012], [2.738, 7.794, 23.223], [4.518, 5.024, 20.037], [7.994, 6.646, 23.648], [9.738, 1.069, 21.836], [6.24, 1.075, 21.834], [0.991, 7.426, 19.673], [0.857, 0.875, 16.22], [7.867, 0.591, 17.604], [0.988, 10.067, 19.979], [9.74, 6.325, 21.83], [9.736, 9.046, 21.642], [4.488, 6.648, 23.643], [6.036, 3.798, 19.342], [7.987, 10.46, 22.129], [6.239, 2.55, 23.214], [9.468, 7.304, 17.911], [7.795, 6.418, 18.475], [7.701, 2.493, 19.574], [2.837, 4.886, 17.791], [2.739, 2.551, 23.213], [6.937, 8.26, 17.844], [2.737, 6.327, 21.829], [6.378, 5.172, 17.914], [9.987, 9.747, 17.961], [9.117, 4.362, 15.74], [7.989, 1.401, 23.649], [9.74, 7.793, 23.223], [0.988, 9.088, 23.599], [6.24, 7.796, 23.225], [4.848, 10.422, 19.837], [7.984, 9.087, 23.601], [8.496, 5.455, 14.182], [0.961, 6.001, 17.604], [7.585, 2.043, 12.505], [9.216, 0.982, 13.858], [8.681, 10.169, 11.564], [2.209, 7.811, 17.356], [5.75, 2.533, 17.598], [4.682, 6.766, 16.578], [8.67, 5.901, 9.116], [1.535, 9.339, 15.678], [7.931, 7.681, 20.053], [8.519, 1.735, 10.502], [5.712, 1.645, 14.426], [2.711, 3.034, 15.389], [7.819, 10.336, 15.175], [8.457, 2.557, 15.429], [5.509, 9.385, 13.72]]}, "run_times": ["melt and quench of 2 cells with the learned potential PET-MAD, 64 runs (160 atoms): 1,997 to 6,272 s each on 4 vCPUs (AMD EPYC, Intel Xeon).", "r²SCAN relaxation in VASP, 124 runs (160 atoms): 859 to 5,820 s each on 16 vCPUs (AMD EPYC, Intel Xeon).", "HSE06 single point in VASP, 4 runs (160 atoms): 1,174 to 1,704 s each on 16 vCPUs (AMD EPYC).", "r²SCAN relaxation in VASP, with no result as it passed its time limit: 24,004 s on 16 vCPUs (AMD EPYC)."]}